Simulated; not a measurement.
{"formula": "CdSbP", "space_group": "C2", "property": "electronic permittivity and Born charges", "method": {"name": "HSE06 perturbation theory, with the ions held, on the structure from r²SCAN+rVV10", "program": "dft", "known_error": "In our tests of HSE06 on 19 crystals without moments, the electronic permittivity was typically 2% from the measured one, and at worst 35% too low."}, "notes": ["Those differ slightly, which adds to the error of any difference between the runs, and can by itself fail a check.", "The structure's stability wasn't tested in HSE06.", "The values leave out spin–orbit coupling."], "caution": "Some of these results are doubtful; see the notes after them.", "values": {"electronic_permittivity": null, "refractive_index": null, "principal_refractive_indices": null, "birefringence": null, "reflectance_below_the_gap": null, "electronic_polarisability_Å3_per_formula_unit": null, "electronic_permittivity_tensor": null, "born_charges_e": null}, "structure": {"cell": {"a": 4.75, "b": 11.494, "c": 6.212, "beta": 111.72}, "sites": [["Cd", "2a", 0, 0, 0], ["Cd", "2b", 0, 0.3053, 0.5], ["Sb", "4c", 0.0273, 0.6653, 0.7815], ["P", "4c", 0.1934, 0.358, 0.1681]], "relaxed_in": "r²SCAN+rVV10", "starting_structure": "a calculated one from the Alexandria database"}, "ground_state": {"method": "r²SCAN+rVV10", "program": "dft", "energy_above_hull_meV_per_atom": 64, "magnetic_order": "none"}, "notes_on_the_results": {"notes": ["The numbers that follow are only as calculated, and are too unsure to count as results. The response to a field didn't converge with the k-points of our usual mesh, and no finer one was run.", "Electronic permittivity ε∞, with the ions held: 10.77 along b, and from 12.21 to 14.82 in the plane of a and c, with a mean of 12.60. Well below the gap and above the vibrations, the mean gives a refractive index of 3.549, and the birefringence is 0.568.", "Born charges in e, as means over directions: Cd1 +2.43 (principal values +0.94, +2.92 and +3.44), Cd2 +2.51 (principal values +1.25, +2.74 and +3.54), Sb −0.73 (principal values −2.14, −0.10 and +0.05), P −1.74 (principal values −2.65, −1.40 and −1.17).", "Where the gap without exact exchange is narrow or closed, as it is here, HSE06's electronic permittivity can be far off.", "The remaining notes are on the crystal's structure and ground state.", "In r²SCAN+rVV10, a gap as narrow as this crystal's is often half the real one, or less."]}, "run_times": {"this_property": ["HSE06 single point (6 atoms, 48 k-points): 19 s on 16 vCPUs (AMD EPYC).", "HSE06 DFPT permittivity and Born charges with their ground state (6 atoms, 48 k-points): 11 min on 16 vCPUs (AMD EPYC).", "r²SCAN DFPT permittivity and Born charges with their ground state (6 atoms, 48 k-points): 1.8 min on 4 vCPUs (AMD EPYC).", "r²SCAN DFPT permittivity and Born charges with their ground state (6 atoms, 160 k-points, 1,089-point k-mesh for the density and further k-points of its own for the field's response): 2.4 min on 16 vCPUs (Intel Xeon).", "Together these used 3.8 vCPU-hours."]}}